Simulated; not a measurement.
{"formula": "PdHfF6", "space_group": "P-31c", "property": "band gap and magnetic moments under pressure", "method": {"name": "r²SCAN, from cells of slightly less and more volume with the shape and atoms relaxed, at 0 K", "program": "dft", "known_error": "In our tests of r²SCAN on nine mostly stiff crystals without moments, the gap's dE/d ln V was on average 1.0 eV from the measured one and its dE/dP 7 meV per GPa, though a soft crystal's error per GPa can be many times that, and those tests say nothing of a magnet's slopes."}, "notes": ["The slopes leave out spin–orbit coupling, which can change them.", "The remaining notes are on the crystal's structure and ground state.", "r²SCAN can choose the wrong magnetic order, or give one to a crystal that really has none."], "caution": "Some of these results are doubtful; see the notes after them.", "structure": {"cell": {"a": 5.16, "c": 10.009}, "sites": [["Pd", "2c", "1/3", "2/3", 0.25], ["Hf", "2b", 0, 0, 0], ["F", "12i", 0.0131, 0.3213, 0.1174]], "relaxed_in": "r²SCAN", "starting_structure": "a calculated one from the Alexandria database"}, "values": {"gap_slope_with_pressure_meV_per_GPa": -5.3, "gap_slope_with_log_volume_eV": 0.17, "least_direct_gap_slope_with_log_volume_eV": 0.22, "log_moment_slope_with_log_volume": -0.03, "hydrostatic_bulk_modulus_GPa": 31.6}, "ground_state": {"method": "r²SCAN", "program": "dft", "energy_above_hull_meV_per_atom": 43, "band_gap_eV": 2.61, "band_gap_with_spin_orbit_eV": 2.51, "magnetic_order": "antiferromagnetic"}, "notes_on_the_results": {"notes": ["With 2% less and more volume (steps of 0.02 in ln V), and the shape and atoms relaxed, in the same magnetic order, the pressure changes by +0.67 and −0.59 GPa, which is a bulk modulus of 31.6 GPa. Each 1% of volume changes a by 0.49% and c by 0.03%.", "The r²SCAN gap changes by −4 meV when squeezed and by +3 meV when stretched, so dE/d ln V is 0.17 eV and dE/dP is −5.3 meV per GPa.", "The least direct gap changes by −5 meV when squeezed and by +4 meV when stretched, so its dE/d ln V is 0.22 eV and its dE/dP is −7.0 meV per GPa.", "The integral of the spin density's size, which is 0.26 μB per atom, changes by +0.05% when squeezed and by −0.06% when stretched, so d ln m/d ln V is −0.03.", "A slope of under 1 eV in the volume is within the method's error, so even its sign is unsure.", "The remaining notes are on the crystal's structure and ground state.", "Another structure of this formula, one built by analogy in space group R-3, lies 7 meV per atom below the crystal.", "Without a U, the gap in r²SCAN of a compound with moments on an open d shell can be several times too narrow."]}, "run_times": {"this_property": ["r²SCAN relaxation in a fixed cell, 7 runs (32 atoms, 90 k-points, spin-polarised): from 32 s (1 step) to 3.4 min (3 steps) on 16 vCPUs, summing to 13 min.", "r²SCAN single point with band energies, 3 runs (32 atoms, 90 k-points, bands at 66 k-points, spin-polarised): 39 to 77 s each on 16 vCPUs, summing to 2.6 min.", "Together these used 4.1 vCPU-hours."]}}